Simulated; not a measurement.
{"formula": "Cs6Po2O", "space_group": "P-3m1", "property": "effective masses", "method": {"name": "r²SCAN+rVV10 without spin–orbit coupling or phonons, as the bare bands' conductivity masses, averaged over each edge's carriers at 300 K", "program": "The DFT code and BoltzTraP2 26.3.1"}, "notes": ["A carrier's mass is the harmonic mean over directions.", "The distance to the next band is the least at one k-point, among the states within 0.1 eV of the edge.", "Spin–orbit coupling on its heavy atoms can change the masses markedly.", "The remaining notes are on the crystal's structure and ground state.", "Nearly all the compounds of Po from which the hull is built are copies of like elements' compounds, so a missing competing phase is likelier than usual.", "Without spin–orbit coupling, the gap in r²SCAN+rVV10 of a compound of Pb, Bi or Po can be far wider than the real one, as it is in PbTe and Bi₂Te₃.", "With spin–orbit coupling a gap in r²SCAN+rVV10 is usually too narrow, so it needn't be nearer the real one than the gap without."], "caution": "Some of these results are doubtful; see the notes after them.", "values": {"electron_mass_mₑ": 0.33, "electron_masses_by_direction_mₑ": {"in the ab plane": 0.35, "along c": 0.3}, "electron_density_of_states_mass_mₑ": 0.32, "effective_density_of_conduction_states_at_300_K_per_cm3": 4.5e+18, "conduction_bottom_at": "Γ", "distance_to_the_next_conduction_band_eV": 1.0, "hole_mass_mₑ": 7.4, "hole_masses_by_direction_mₑ": {"in the ab plane": 7.5, "along c": 7.3}, "hole_density_of_states_mass_mₑ": 9.4, "effective_density_of_valence_states_at_300_K_per_cm3": 7.2e+20, "valence_top_at": "A", "distance_to_the_next_valence_band_eV": 0.0}, "structure": {"cell": {"a": 8.211, "c": 6.621}, "sites": [["Cs", "6i", 0.1696, 0.8304, 0.2301], ["Po", "2d", "1/3", "2/3", 0.7479], ["O", "1a", 0, 0, 0]], "relaxed_in": "r²SCAN+rVV10", "starting_structure": "a guess, made by putting other elements into another crystal's structure, with its cell estimated from like compounds, by learned potentials and a fit to DFT's volumes"}, "ground_state": {"method": "r²SCAN+rVV10", "program": "dft", "energy_above_hull_meV_per_atom": 0, "magnetic_order": "none"}, "notes_on_the_results": {"notes": ["Two bands meet at the valence top, to within 5 meV."], "on_the_method": {"known_error": "We have no test on bands as narrow as its holes', whose masses depend strongly on the functional, and whose real carriers often hop as small polarons."}}, "run_times": {"this_property": ["r²SCAN+rVV10 single point with band energies (9 atoms, 36 k-points, bands at 26 k-points): 37 s on 4 vCPUs (Intel Xeon).", "r²SCAN+rVV10 single point with band energies, 4 runs (9 atoms, 36 k-points): from 10 s (bands at 121 k-points) to 47 s (bands at 320 k-points) on 16 vCPUs, summing to 1.8 min.", "BoltzTraP2, band interpolation and Boltzmann transport (9 atoms, 9 bands, 147 irreducible k-points): 4 s on 4 vCPUs (AMD EPYC).", "Together these used 32 vCPU-minutes."]}}